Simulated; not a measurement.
{"formula": "Sc2Cr4Al3C3", "space_group": "C2/c", "property": "surface energy and work function", "of": {"face": "(1 1 0)", "terminations": ["C, with Sc at 0.17 Å beneath it as cut", "Sc, with Al at 0.21 Å beneath it as cut"]}, "method": {"name": "r²SCAN on a slab", "program": "dft", "known_error": "In our r²SCAN tests on four faces of Fe and Ni, work functions were 0.25 to 1.0 eV too low, and Fe's mean surface energy matched measurement; other magnets' are untested."}, "notes": ["The surface stress is rough: in our test on one face of a metal, it went from 0.8 to 1.9 N/m with the mesh and the thickness.", "The moments are sizes, for each element's outermost atoms, however deep those lie. Each is within a sphere whose radius is about 0.4 of its atom's shortest bond, so a change in that bond at the face changes the value by that alone.", "The slab's two sides differ, so its energy and stress are their means, and any pair of numbers is in the order of the terminations.", "The slab is bare and stoichiometric. A learned potential (PET-OMat) chose its cut and starting positions, from which r²SCAN relaxed it, with its middle held. A reconstruction may have been missed, and no other thickness was tried.", "The remaining notes are on the crystal's structure and ground state.", "r²SCAN can give a metal moments that are too large, or that the real one lacks, and can choose the wrong order."], "caution": "Some of these results are doubtful; see the notes after them.", "values": {"mean_surface_energy_J_per_m2": 2.31, "work_function_eV": [3.86, 3.62], "mean_tensile_surface_stress_averaged_over_directions_N_per_m": 0.8, "outer_atoms_move_out_from_slab_middle_A": [{"C": -0.23}, {"Sc": -0.19}], "moment_within_spheres_of_topmost_atoms_μB": [{"Cr": 2.42}, {"Cr": 2.44}], "their_moment_within_spheres_in_the_crystal_μB": [{"Cr": 1.38}, {"Cr": 1.38}]}, "structure": {"cell": {"a": 9.067, "b": 5.243, "c": 13.227, "beta": 103.43}, "sites": [["Sc", "8f", 0.0422, 0.0799, 0.889], ["Cr", "8f", 0.1083, 0.4057, 0.0749], ["Cr", "8f", 0.2306, 0.4213, 0.4251], ["Al", "4e", 0, 0.4258, 0.25], ["Al", "8f", 0.2456, 0.1605, 0.2508], ["C", "4c", 0.25, 0.25, 0], ["C", "8f", 0.087, 0.2614, 0.4998]], "relaxed_in": "r²SCAN", "starting_structure": "a calculated one from the Open Quantum Materials Database", "slab": {"atoms": 72, "thickness_A": 13.5, "surface_cell": {"a": 5.24, "b": 13.21, "gamma": 101.3}}}, "ground_state": {"method": "r²SCAN", "program": "dft", "energy_above_hull_meV_per_atom": 0, "magnetic_order": "antiferromagnetic"}, "notes_on_the_results": {"notes": ["The slab was started in the crystal's magnetic order, and no other was tried, but the spins of some Cr atoms near a face turned over.", "The cut breaks 20.6 Sc–Cr (2.94 to 3.11 Å), 11.8 Sc–Al (3.09 to 3.20 Å), 7.4 Cr–Cr (2.64 to 3.07 Å), 7.4 Sc–C (2.28 to 2.29 Å), 5.9 Al–Al (2.62 Å), 5.9 Cr–Al (2.70 to 2.71 Å), 5.9 Cr–C (1.97 Å) and 2.9 Sc–Sc (3.31 Å) bonds per nm², for the two new faces together.", "Another cut of this face gives 2.33 J/m², as the mean of its two sides."]}, "run_times": {"this_property": ["The learned potential PET-OMat, first guess at the structure, which DFT may not use (24 atoms): 13 s on 4 vCPUs (AMD EPYC).", "The learned potential PET-OMat, screening and relaxations of candidate slabs, 3 runs (at most 96 atoms): from 53 s (1 face) to 3.5 min (15 faces) on 16 vCPUs, summing to 5.4 min.", "r²SCAN relaxation in a fixed cell, 5 runs (spin-polarised, cell with vacuum): from 2.0 min (24 atoms, 49 k-points, 5 steps) to 15 min (72 atoms, 21 k-points, 10 steps) on 16 vCPUs (Intel Xeon), summing to 47 min.", "r²SCAN single point, 8 runs (spin-polarised): from 3.8 min (24 atoms, 121 k-points, cell with vacuum) to 14 min (72 atoms, 55 k-points, cell with vacuum) on 16 vCPUs (Intel Xeon), summing to 70 min.", "Together these used 33 vCPU-hours.", "These runs were for 5 cuts of its faces together."]}}